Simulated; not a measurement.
{"formula": "LaRhIrO6", "space_group": "P-31c", "property": "a calculation that gave no result", "of": {"calculation": "a fit to the energies of spin orders", "settings": {"transition": "Néel"}}, "method": {"name": "a fit to the energies of spin orders, for the crystal as relaxed in r²SCAN", "program": "The DFT code for the ground state"}, "notes": ["The remaining notes are on the crystal's structure and ground state.", "The magnetic orders were compared without spin–orbit coupling, which is strong on Rh and Ir, and can change which is lowest.", "r²SCAN can choose the wrong magnetic order, or give one to a crystal that really has none."], "caution": "The crystal's structure or ground state is in some doubt; see the notes after the results.", "structure": {"cell": {"a": 5.223, "c": 10.284}, "sites": [["La", "2b", 0, 0, 0], ["Rh", "2c", "1/3", "2/3", 0.25], ["Ir", "2d", "2/3", "1/3", 0.25], ["O", "12i", 0.007, 0.3706, 0.6461]], "relaxed_in": "r²SCAN", "starting_structure": "a calculated one from the Alexandria database"}, "ground_state": {"method": "r²SCAN", "program": "dft", "energy_above_hull_meV_per_atom": 47, "magnetic_order": "antiferromagnetic"}, "notes_on_the_results": {"notes": ["The calculation in r²SCAN gave no ordering temperature. The couplings were to be fitted to the energies of collinear orders. 12 runs were made, in cells of up to 36 atoms, of which 9 are left out, for moments that changed their sizes or directions. The k-meshes have 54 to 75 points. That leaves too few to fix the couplings, so there are no values. Spins that turn over or change size with their order don't follow a Heisenberg model.", "The remaining notes are on the crystal's structure and ground state.", "Without a U, the gap in r²SCAN of a compound with moments on an open d shell can be several times too narrow."]}, "run_times": {"this_calculation": ["r²SCAN single point, 5 runs (18 atoms, 75 k-points, spin-polarised): 23 to 43 s each on 4 vCPUs (AMD EPYC), summing to 2.9 min.", "r²SCAN single point, 7 runs (36 atoms, 54 k-points, spin-polarised): 18 to 46 s each on 16 vCPUs (AMD EPYC), summing to 3.1 min.", "Together these used 61 vCPU-minutes."]}}